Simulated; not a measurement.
{"formula": "Cr2Ta2O11", "space_group": "R-3m", "property": "Bader charges", "method": {"name": "r²SCAN+rVV10, with Bader's analysis of the density", "program": "our DFT code", "known_error": "In our tests on over 100 crystals, our DFT code's and VASP's mean charges of an element differed by 0.01 e in the median, and by about 0.3 e at most, in perchlorates, where our DFT code's match a calculation with all the electrons."}, "notes": ["Sites are numbered by element in the order of the structure's list, and are given only where an element's atoms differ by 0.05 e or more.", "A Bader charge is not an oxidation state: in a salt it's usually smaller, and in an alloy it also counts how the atoms share the space.", "Our own script averages the atoms' charges, and gives any maximum of the density on a bond between two like atoms of a non-metal or metalloid to those atoms.", "The values leave out spin–orbit coupling.", "The remaining notes are on the crystal's structure and ground state.", "The gap in r²SCAN+rVV10 is typically 20 to 30% too narrow, by our tests."], "structure": {"cell": {"a": 5.527, "c": 23.794}, "sites": [["Cr", "6c", 0, 0, 0.3815], ["Ta", "6c", 0, 0, 0.1236], ["O", "6c", 0, 0, 0.3157], ["O", "9d", 0.5, 0, 0.5], ["O", "18h", 0.1645, 0.8355, 0.5957]], "relaxed_in": "r²SCAN+rVV10", "starting_structure": "a calculated one from the Open Quantum Materials Database"}, "values": {"mean_charges_e": {"Cr": 2.24, "Ta": 3.11, "O": -0.97}, "charges_of_unlike_sites_e": {"O1": -0.66, "O2": -1.16, "O3": -0.98}, "mean_basin_volumes_Å3": {"Cr": 7.1, "Ta": 9.1, "O": 15.9}}, "ground_state": {"method": "r²SCAN+rVV10", "program": "our DFT code", "energy_above_hull_meV_per_atom": 0, "magnetic_order": "none"}, "run_times": {"this_property": ["Our DFT code, r²SCAN+rVV10 single point with Bader charges (15 atoms, 196 k-points): 34 s on 4 vCPUs (AMD EPYC)."]}}